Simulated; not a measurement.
{"formula": "Li2AlBr5", "space_group": "Pnnm", "property": "Bader charges", "method": {"name": "r²SCAN+rVV10, with Bader's analysis of the density", "program": "our DFT code", "known_error": "In our tests on over 100 crystals, our DFT code's and VASP's mean charges of an element differed by 0.01 e in the median, and by about 0.3 e at most, in perchlorates, where our DFT code's match a calculation with all the electrons."}, "notes": ["Sites are numbered by element in the order of the structure's list, and are given only where an element's atoms differ by 0.05 e or more.", "A Bader charge is not an oxidation state: in a salt it's usually smaller, and in an alloy it also counts how the atoms share the space.", "Our own script averages the atoms' charges, and gives any maximum of the density on a bond between two like atoms of a non-metal or metalloid to those atoms.", "The remaining notes are on the crystal's structure and ground state.", "The gap of a halide in r²SCAN+rVV10 is typically 25 to 35% too narrow, by our tests."], "structure": {"cell": {"a": 10.489, "b": 12.171, "c": 7.386}, "sites": [["Li", "4e", 0, 0, 0.2258], ["Li", "4g", 0.0445, 0.2741, 0], ["Al", "4g", 0.3625, 0.772, 0], ["Br", "4g", 0.1385, 0.094, 0], ["Br", "4g", 0.1875, 0.6576, 0], ["Br", "4g", 0.4589, 0.3447, 0], ["Br", "8h", 0.1349, 0.3878, 0.254]], "relaxed_in": "r²SCAN+rVV10", "starting_structure": "a calculated one from the Alexandria database"}, "values": {"mean_charges_e": {"Li": 0.9, "Al": 2.36, "Br": -0.83}, "charges_of_unlike_sites_e": {"Br1": -0.89, "Br2": -0.82, "Br3": -0.84, "Br4": -0.81}, "mean_basin_volumes_Å3": {"Li": 4.1, "Al": 5.3, "Br": 43.5}}, "ground_state": {"method": "r²SCAN+rVV10", "program": "our DFT code", "energy_above_hull_meV_per_atom": 54, "magnetic_order": "none"}, "run_times": {"this_property": ["Our DFT code, r²SCAN+rVV10 single point with Bader charges (32 atoms, 54 k-points): 27 s on 16 vCPUs (Intel Xeon)."]}}